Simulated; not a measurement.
{"title": "Diffusion of H through hexagonal NbN, as an interstitial", "series": ["H in conducting nitrides, between the sites", "Light impurities in hexagonal NbN, between the sites"], "method": "Plane-wave PAW DFT in VASP 6.6.1, in a neutral periodic cell of the ideal crystal, of fixed size, with no spin–orbit coupling. The supercells have no spin, though PBEsol tested the guest's main structures for a moment. The learned potentials PET-OMat-S 1.0 and PET-MAD-S 1.6 proposed structures and shaped the optimiser's steps, and give none of the values. r²SCAN relaxed them with quicker settings: a coarse 2×2×2 k-mesh, a smearing of 0.2 eV, a cutoff of 400 eV, and softer PAW datasets, some with fewer semicore shells. Those also gave the guest's force constants, by central differences with the host held still. Its final energies are single points at 500 eV, with the recommended or harder datasets, on a 5×5×5 mesh in the coarse mesh's density (Harris's energy), extrapolated from a smearing of 0.1 eV to none. For those each structure was given any symmetry that it had within 0.1 Å, and stretched to those datasets' lattice, which was relaxed at 800 eV. r²SCAN+rVV10, PBEsol and RPBE gave single points at those structures on the coarse mesh, stretched to each one's own lattice (for r²SCAN+rVV10 only to first order, by the pressure), and take r²SCAN's correction for the mesh and its force constants. Each relaxed its own gases and elements.", "search": "Between them the potentials found 9 forms and tried 69 paths. r²SCAN's runs on those that could matter numbered 13 for single points, 3 for relaxations and 8 for searches for saddles. Each new saddle that converged was followed down to its ends. Twenty random cases were searched again, harder and from another seed but with the same potentials. They gave no path that was over 0.02 eV (1%) lower. The guest may push out a host atom that stays near, but the crystal has no other defect. In a real film, grain boundaries are often much faster than the lattice.", "definitions": "A migration barrier is the highest saddle of the lowest path found on which the guest can travel without end in those directions, over its lowest form. Directions are on the conventional cell's three axes. The diffusivity is a lone interstitial's, from harmonic transition-state theory for each hop found, summed over the crystal's network of them. It counts only the guest's own vibrations, and leaves out the host's, tunnelling, recrossing, expansion, melting and changes of phase. The theory fails where a barrier is under a few kT, and an error of 0.1 eV is 0.75 decades at 400 °C. The activation energy and D₀ are those of the tangent to ln D against 1/kT. The permeability is the interstitials' steady flux times a film's thickness, with 1 bar of each named gas on one side and no guest on the other. It assumes a dilute solution, surfaces in equilibrium with the gases, and that no compound of the guest forms, so under a reactive gas it's only a coefficient, to be scaled down to the guest's real activity. A relaxation volume is the defect's swelling of the crystal at a fixed shape: the rise in the cell's pressure times its volume, over the bulk modulus for an even scaling of the perfect crystal. A free crystal's can differ much where the crystal is anisotropic or its atoms shift under pressure, and a small one even in sign. The strain energy is roughly what the even swelling would release, and hasn't been taken off.", "known_errors": "The main method was set against measurements of hydrogen in compounds: 1 of its activation energies was off by 22% (0.10 eV too high). That had too few cases for a verdict. Any other quantity here is unchecked. In tests, a still finer mesh moved barriers by up to 0.04 eV (3%) in eight cases, harder datasets at 600 eV by up to 0.01 eV (1%) in six, and a self-consistent density by as much in five. The fine mesh's own correction can be 0.2 eV (about 10%), so the path that the coarse one chose may not be quite the lowest. The cell's size wasn't tested. Relaxation volumes come from the coarse mesh, and were up to 12% off for five interstitials, and probably about 20% for copper's vacancy, though one doubtful test gave 50%. A hop that seemed to lie well under the highest had only one single point, which can miss its top.", "host": {"name": "hexagonal NbN", "structure": "WC type", "space_group": "P-6m2 (187)", "r²SCAN lattice constants, Å": [2.952, 2.952, 2.875], "r²SCAN bulk modulus, under a uniform stretch with no relaxation, GPa": 333, "supercell": "128 sites, about 12 Å or more from their images", "formation energy, eV per atom": {"r²SCAN": -1.34, "r²SCAN+rVV10": -1.41, "PBEsol": -1.35, "RPBE": -0.97}, "r²SCAN mean Bader charges, e": {"Nb": 1.58, "N": -1.58}}, "traps": "In r²SCAN, the N vacancy binds this guest by 0.47 eV. In r²SCAN, the Nb vacancy binds this guest by 0.66 eV. Such traps lower the effective diffusivity, but not the steady permeation by interstitials.", "values": {"migration barrier along [0 0 1], eV": {"static": {"r²SCAN": 1.44, "r²SCAN+rVV10": 1.44, "PBEsol": 1.25, "RPBE": 1.31}, "with zero-point energies": {"r²SCAN": 1.35, "r²SCAN+rVV10": 1.35, "PBEsol": 1.17, "RPBE": 1.23}}, "migration barrier in all three dimensions, eV": {"static": {"r²SCAN": 2.23, "r²SCAN+rVV10": 2.25, "PBEsol": 2.17, "RPBE": 2.08}, "with zero-point energies": {"r²SCAN": 2.23, "r²SCAN+rVV10": 2.26, "PBEsol": 2.18, "RPBE": 2.08}}, "agreement": "r²SCAN, r²SCAN+rVV10, PBEsol and RPBE put the lowest static barrier from 1.25 to 1.44 eV, a spread of 13% of r²SCAN's value.", "diffusivity in the fastest direction": {"direction, in r²SCAN at 400 °C": "along [0 0 1]", "log₁₀ D, with D in m²/s": {"100 °C": {"r²SCAN": -24.0, "r²SCAN+rVV10": -24.0, "PBEsol": -21.5, "RPBE": -22.3}, "400 °C": {"r²SCAN": -15.7, "r²SCAN+rVV10": -15.7, "PBEsol": -14.3, "RPBE": -14.7}, "800 °C": {"r²SCAN": -11.7, "r²SCAN+rVV10": -11.7, "PBEsol": -10.9, "RPBE": -11.1}}, "activation energy at 400 °C, eV": {"r²SCAN": 1.4, "r²SCAN+rVV10": 1.4, "PBEsol": 1.21, "RPBE": 1.27}, "log₁₀ D₀ at 400 °C, with D₀ in m²/s": {"r²SCAN": -5.2, "r²SCAN+rVV10": -5.2, "PBEsol": -5.2, "RPBE": -5.2}}, "diffusivity in the slowest direction": {"direction, in r²SCAN at 400 °C": "within the (0 0 1) plane", "log₁₀ D, with D in m²/s": {"100 °C": {"r²SCAN": -36.2, "r²SCAN+rVV10": -36.5, "PBEsol": -35.4, "RPBE": -34.1}, "400 °C": {"r²SCAN": -22.5, "r²SCAN+rVV10": -22.7, "PBEsol": -22.1, "RPBE": -21.4}, "800 °C": {"r²SCAN": -16.2, "r²SCAN+rVV10": -16.3, "PBEsol": -15.9, "RPBE": -15.4}}, "activation energy at 400 °C, eV": {"r²SCAN": 2.27, "r²SCAN+rVV10": 2.3, "PBEsol": 2.22, "RPBE": 2.12}, "log₁₀ D₀ at 400 °C, with D₀ in m²/s": {"r²SCAN": -5.5, "r²SCAN+rVV10": -5.5, "PBEsol": -5.5, "RPBE": -5.5}}, "r²SCAN's diffusivity of deuterium over that of H": {"100 °C": 0.44, "400 °C": 0.59, "800 °C": 0.65}, "log₁₀ of the permeability in the fastest direction, in atoms m⁻¹ s⁻¹": {"under H₂": {"100 °C": {"r²SCAN": -8.8, "r²SCAN+rVV10": -8.4, "PBEsol": -6.6, "RPBE": -9.9}, "400 °C": {"r²SCAN": 3.9, "r²SCAN+rVV10": 4.2, "PBEsol": 5.2, "RPBE": 3.3}, "800 °C": {"r²SCAN": 9.8, "r²SCAN+rVV10": 10.0, "PBEsol": 10.6, "RPBE": 9.5}}}}, "the lowest form, in r²SCAN": {"form": "The guest lies 1.72 Å from the nearest site, which is one of Nb.", "guest's nearest atoms' distances, Å": {"Nb": [1.78, 1.78, 1.78], "N": [2.27, 2.27, 2.27, 2.27, 2.27, 2.27]}, "guest's Bader charge, e": -0.43, "guest's Bader volume, Å³": 3.3, "quanta of the guest's vibrations, meV": [87, 249, 249], "relaxation volume, Å³": 2.6, "strain energy of the fixed cell, eV": 0.01, "atoms around the guest (x y z from it, Å)": "Nb -1.54 -0.89 0.00; Nb 1.54 -0.89 0.00; Nb 0.00 1.78 0.00; N -1.51 0.87 1.46; N -1.51 0.87 -1.46; N 1.51 0.87 1.46; N 1.51 0.87 -1.46; N 0.00 -1.74 1.46; N 0.00 -1.74 -1.46; Nb -1.49 -0.86 2.90; Nb -1.49 -0.86 -2.90; Nb 1.49 -0.86 2.90; Nb 1.49 -0.86 -2.90; Nb 0.00 1.72 2.90; Nb 0.00 1.72 -2.90; Nb -2.98 1.72 0.00; Nb 2.98 1.72 0.00; Nb 0.00 -3.44 0.00"}, "the highest saddle for travel along [0 0 1], in r²SCAN": {"on a hop in which": "the guest moves 2.9 Å", "form": "The guest lies 1.12 Å from the nearest site, which is one of N.", "guest's nearest atoms' distances, Å": {"N": [1.1]}, "guest's Bader charge, e": 0.34, "guest's Bader volume, Å³": 1.6, "quanta of the guest's vibrations across the path, meV": [137, 280], "relaxation volume, Å³": 2.9, "strain energy of the fixed cell, eV": 0.01, "atoms around the guest (x y z from it, Å)": "N 0.95 0.55 0.00; N -2.00 0.57 0.00; N -0.51 -2.02 0.00; Nb 0.99 -1.20 1.49; Nb 0.99 -1.20 -1.49; Nb -0.54 1.46 1.49; Nb -0.54 1.46 -1.49; Nb -2.00 -1.16 1.45; Nb -2.00 -1.16 -1.45; N 0.96 0.56 2.91; N 0.96 0.56 -2.91; N -0.52 3.14 0.00; N 2.45 -2.02 0.00; Nb 2.45 1.42 1.47; Nb 2.45 1.42 -1.47"}, "the highest saddle for travel in all three dimensions, in r²SCAN": {"on a hop in which": "the guest moves 2.97 Å", "form": "The guest lies 0.8 Å from the nearest site, which is one of N. Site with no atom of its own within 0.7 Å: N (0.8 Å from the guest). An atom of N (1.0 Å from the guest) lies off the sites, or shares one.", "guest's nearest atoms' distances, Å": {"N": [1.04]}, "guest's Bader charge, e": 0.14, "guest's Bader volume, Å³": 1.8, "quanta of the guest's vibrations across the path, meV": [226, 365], "relaxation volume, Å³": 4.5, "strain energy of the fixed cell, eV": 0.01, "atoms around the guest (x y z from it, Å)": "N 0.90 -0.52 0.00; Nb -0.85 0.49 1.53; Nb -0.85 0.49 -1.53; N -2.27 -0.39 0.00; N -0.80 2.16 0.00; Nb 0.70 -2.15 1.47; Nb 0.70 -2.15 -1.47; Nb 2.21 0.46 1.47; Nb 2.21 0.46 -1.47; N 0.69 -0.40 2.91; N 0.69 -0.40 -2.91; N 2.18 2.16 0.00; N -0.78 -2.97 0.00; Nb -2.28 -2.11 1.45; Nb -2.28 -2.11 -1.45; Nb 0.69 3.03 1.45; Nb 0.69 3.03 -1.45"}, "path": {"about": "These hops can be repeated without end, with any steps between forms that differ by under 0.35 Å, which are taken to have no barrier and aren't listed. Energies here are r²SCAN's with the quicker settings, which can be 0.1 eV or more off, over form A, which is the lowest. A form with no energy wasn't fully relaxed in DFT, and its shape may be a learned potential's.", "forms": {"A": {"energy, eV": 0.0, "form": "The guest lies 1.72 Å from the nearest site, which is one of Nb.", "guest's nearest atoms' distances, Å": {"Nb": [1.78, 1.78, 1.78], "N": [2.27, 2.27, 2.27, 2.27, 2.27, 2.27]}}}, "hops": [{"from": "A", "to": "A", "in which": "the guest moves 2.9 Å", "top, eV": 1.35}]}, "run_times": ["a perfect crystal, relaxed in r²SCAN in VASP, 3 runs (1 to 2 atoms): 56 to 270 s each on 32 vCPUs (AMD EPYC).", "a perfect crystal, relaxed in PBEsol in VASP, 2 runs (1 to 2 atoms): 43 to 106 s each on 32 vCPUs (AMD EPYC).", "a perfect crystal, relaxed in RPBE in VASP, 2 runs (1 to 2 atoms): 41 to 94 s each on 32 vCPUs (AMD EPYC).", "a perfect crystal, relaxed in r²SCAN+rVV10 in VASP, 2 runs (1 to 2 atoms): 102 to 156 s each on 32 vCPUs (AMD EPYC).", "a reference gas, relaxed in r²SCAN in VASP, with its vibrations, 2 runs (2 atoms): 197 to 351 s each on 16 vCPUs (AMD EPYC).", "a reference gas, relaxed in PBEsol in VASP, with its vibrations, 2 runs (2 atoms): 131 to 195 s each on 16 vCPUs (AMD EPYC).", "a reference gas, relaxed in RPBE in VASP, with its vibrations, 2 runs (2 atoms): 90 to 185 s each on 16 vCPUs (AMD EPYC).", "a reference gas, relaxed in r²SCAN+rVV10 in VASP, with its vibrations, 2 runs (2 atoms): 550 to 1,448 s each on 16 vCPUs (AMD EPYC).", "single points in r²SCAN and r²SCAN+rVV10 in VASP, with Bader charges by critic2, and r²SCAN's levels on the fine mesh, 5 runs (128 to 129 atoms): 3,508 to 8,465 s each on 32 vCPUs (AMD EPYC).", "a PBEsol single point in VASP, on the coarse mesh, 5 runs (128 to 129 atoms): 861 to 1,247 s each on 16 vCPUs (AMD EPYC, Intel Xeon).", "a RPBE single point in VASP, on the coarse mesh, 5 runs (128 to 129 atoms): 1,190 to 2,000 s each on 16 vCPUs (AMD EPYC, Intel Xeon).", "a search for forms and paths with the learned potential PET-OMat-S 1.0, which only proposes structures (129 atoms): 369 s on 8 vCPUs (Intel Xeon).", "a search for forms and paths with the learned potential PET-MAD-S 1.6, which only proposes structures (129 atoms): 899 s on 8 vCPUs (Intel Xeon).", "the choice of the next runs, with any further paths from the learned potential PET-OMat-S 1.0, 7 runs: 1 to 2 s each on 4 vCPUs (AMD EPYC, Intel Xeon).", "a r²SCAN single point in VASP, to screen a proposed structure, 13 runs (129 atoms): 666 to 1,540 s each on 16 vCPUs (AMD EPYC, Intel Xeon).", "a r²SCAN relaxation in VASP, with the guest's force constants, 3 runs (129 atoms): 2,421 to 10,631 s each on 32 vCPUs (AMD EPYC, Intel Xeon).", "a r²SCAN search for a saddle in VASP, with the guest's force constants and a descent to its ends, 7 runs (129 atoms): 2,400 to 6,906 s each on 32 vCPUs (AMD EPYC, Intel Xeon).", "a r²SCAN search for a saddle in VASP, from an elastic band, with the guest's force constants and a descent to its ends (129 atoms): 4,216 s on 32 vCPUs (AMD EPYC).", "PBEsol single points in VASP, with and without spin, 2 runs (129 atoms): 1,913 to 2,643 s each on 16 vCPUs (AMD EPYC, Intel Xeon)."]}